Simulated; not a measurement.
{"material": "amorphous HfSiO₄", "defect": "Ni in place of Si", "method": "These results are calculated by density functional theory, in the hybrid HSE06 unless a key names another functional. The film is modelled by 6 periodic cells, with no surface, which were chosen from 8 for a low energy, a wide gap and few dangling bonds. First the learned potential PET-MAD-S 1.6 quenched them from the melt at about 70 K/ps, with springs to keep hot anions from pairing. r²SCAN then aged each by keeping whichever of over 100 local disturbances lowered it, and r²SCAN+rVV10 relaxed it to zero stress. Plain r²SCAN then relaxed its atoms once more. Each site is a random Si atom of a cell. The film only relaxes about the defect, and isn't melted or annealed with it, so an impurity that was there during growth may be bonded otherwise. Our plane-wave PAW DFT code relaxed each charge at fixed volume and spin, first in r²SCAN (500 eV) from distorted starts and from the neighbouring charges' structures, and then in HSE06 (450 eV) from the best of those, at Γ. Spin–orbit coupling and zero-point motion are left out. Charged cells have Kumagai and Oba's correction, and vertical levels that of Gake et al., both in our own code, with the film's dielectric constants from perturbation theory in r²SCAN, at Γ in one to three of its cells.", "known_error": "In our tests, mostly on vacancies, H and main-group guests in oxides and nitrides, a site's thermodynamic level in HSE06 moved by 0.05 eV in VASP at the same structures (root mean square), by 0.2 in a cell four times as large, and by 0.2 with 60% more starts, which moved a mean of six sites by 0.1. Most hardly moved, and a few by 1 eV or more. Those starts moved HSE06's vertical levels by 0.4 eV, and formation energies in both HSE06 and r²SCAN by 0.2, apart from two sites in Si₃N₄. Where we compared them, HSE06's gaps of such cells lay from about 1.5 eV under measured ones (SiO₂ and AlN) to about 1 over (Nb₂O₅), so whether a level near an edge is in a real film's gap isn't settled.", "check_against_measurements": "In HSE06, eleven vertical levels in amorphous oxides were 0.9 eV from measured absorption, photoemission and detrapping energies (root mean square), which misses our bar of 0.6, though an absorption also has the attraction that these leave out. The error in a change was 1.2 eV, against 2.1 for predicting none. HSE06's thermodynamic levels in two silicate glasses failed against redox potentials in melts: under 80% of pairs were in order, and changes were worse than predicting none. A melt compensates each charge and these cells don't, and the errors follow the defect's charge, by about 1 eV for each unit.", "definitions": "A level is the Fermi level at which two relaxed charges are equal in energy, whatever barrier lies between them. A vertical level keeps the atoms of its first charge, and has no attraction between electron and hole. Each method's edges are its own highest filled and lowest empty levels of the same cell with nothing added. They can be tail states, and they and the film's own traps can lie on the miscoordinated atoms that a fast quench leaves. U is the level at which a charge gains an electron less that at which it loses one. It is given only at sites where every carrier is on or beside the defect, and the spin on the Ni changes in both steps with no bond between anions made or broken, so its mean needn't be the difference of the mean levels. A carrier counts as spread if under about half of it lies in a sphere of 15 atoms' volume. So small a cell can't hold a shallow, hydrogen-like state. A state with no unpaired electron is spin-restricted. Each method has its own state of each charge, which is the lowest that it found, except that one with a spread carrier has to be 0.7 eV lower to count, and one with a carrier trapped elsewhere 0.5 eV. Charges that weren't tried can be lower, as the film itself can trap further carriers. A bond is any contact within 0.45 Å of the covalent radii's sum that no third atom bridges at over 80°. Formation energies have the Fermi level at the method's own valence edge, and exchange atoms with fcc Ni and Si. They leave out what the glass itself gained, where undoing the defect shows a gain. If the Ni held all the change, its formal valence would be the charge plus 4. An atom's spin or share is that in its Voronoi cell.", "charges_tried": ["+1", "0", "−1", "−2", "−3"], "site": "4 of 6", "place_angstrom": [4.7, 0.16, 7.4], "bonds_of_the_Si_that_was_there_in_r2scan": "O at 1.59, O at 1.61, O at 1.64, O at 1.66 Å", "the_host_cells_atoms_by_number_of_bonds_in_r2scan": {"Hf": {"5": 4, "6": 9, "7": 5}, "O": {"2": 37, "3": 33, "4": 2}, "Si": {"4": 18}}, "structure_before_relaxing_made_from_the_r2scan_host": {"lattice_angstrom": [[11.671, 0.136, -0.065], [0.136, 11.793, 0.113], [-0.066, 0.114, 11.023]], "positions_angstrom": {"Hf1": [11.41, 11.2, 8.56], "Hf2": [4.65, 9.94, 5.41], "Hf3": [6.62, 8.73, 2.95], "Hf4": [5.67, 0.86, 3.98], "Hf5": [9.27, 8.8, 1.05], "Hf6": [10.23, 3.2, 1.16], "Hf7": [3.83, 8.27, 1.97], "Hf8": [5.29, 6.45, 5.55], "Hf9": [5.61, 5.52, 9.22], "Hf10": [6.31, 8.98, 8.08], "Hf11": [10.28, 2.3, 8.36], "Hf12": [6.39, 11.01, 0.47], "Hf13": [8.24, 10.66, 5.15], "Hf14": [5.71, 2.35, 0.66], "Hf15": [7.97, 11.83, 8.65], "Hf16": [9.15, 7.39, 5.7], "Hf17": [7.79, 4.68, 6.71], "Hf18": [9.25, 2.15, 4.93], "O19": [7.54, 10.64, 6.95], "O20": [0.67, 1.09, 8.43], "O21": [11.48, 3.58, 7.49], "O22": [1.17, 6.86, 9.68], "O23": [1.81, 2.32, 6.34], "O24": [0.93, 4.69, 5.54], "O25": [10.71, 7.82, 8.32], "O26": [3.38, 10.98, 4.02], "O27": [9.76, 3.53, 10.1], "O28": [8.96, 8.13, 10.3], "O29": [9.8, 1.26, 1.34], "O30": [9.29, 5.88, 3.7], "O31": [0.27, 10.84, 6.74], "O32": [4.72, 10.29, 7.57], "O33": [9.98, 5.2, 1.3], "O34": [6.14, 0.87, 2.03], "O35": [3.28, 0.73, 7.89], "O36": [2.2, 9.01, 2.75], "O37": [5.1, 0.8, 10.74], "O38": [0.75, 9.47, 9.25], "O39": [7.55, 3.04, 0.27], "O40": [1.28, 7.79, 7.23], "O41": [2.63, 3.85, 2.88], "O42": [7.49, 4.55, 8.91], "O43": [5.82, 8.44, 6.19], "O44": [0.48, 3.04, 1.47], "O45": [7.77, 3.82, 4.8], "O46": [8.24, 8.19, 7.69], "O47": [6.71, 10.28, 9.63], "O48": [8.19, 11.91, 10.83], "O49": [2.85, 3.02, 0.34], "O50": [10.01, 11.86, 4.85], "O51": [3.21, 7.4, 0.32], "O52": [4.95, 3.49, 9.88], "O53": [6.02, 0.78, 8.04], "O54": [11.15, 2.63, 5.03], "O55": [9.58, 10.19, 8.83], "O56": [1.72, 5.28, 0.78], "O57": [2.62, 9.2, 5.48], "O58": [9.0, 2.96, 6.75], "O59": [11.02, 7.04, 5.2], "O60": [4.76, 8.36, 3.94], "O61": [8.16, 2.05, 8.95], "O62": [5.77, 5.23, 7.15], "O63": [3.35, 5.34, 9.81], "O64": [4.64, 2.51, 4.15], "O65": [10.49, 0.72, 9.95], "O66": [5.55, 7.44, 8.97], "O67": [5.17, 9.63, 1.46], "O68": [9.67, 0.57, 7.51], "O69": [6.45, 5.68, 0.0], "O70": [5.45, 6.95, 2.13], "O71": [7.2, 4.95, 2.42], "O72": [1.85, 6.92, 4.72], "O73": [10.32, 10.45, 0.78], "O74": [4.59, 5.15, 4.21], "O75": [0.56, 10.4, 4.23], "O76": [7.75, 9.99, 1.79], "O77": [9.26, 3.27, 3.03], "O78": [0.17, 5.55, 3.18], "O79": [9.28, 5.81, 6.89], "O80": [6.27, 10.54, 4.17], "O81": [7.31, 6.32, 5.37], "O82": [7.77, 7.42, 1.72], "O83": [2.49, 3.04, 8.75], "O84": [10.49, 7.73, 2.14], "O85": [10.0, 9.55, 5.61], "O86": [8.04, 8.71, 4.37], "O87": [7.51, 0.94, 4.7], "O88": [4.97, 3.69, 1.9], "O89": [4.8, 0.22, 5.76], "O90": [3.67, 6.99, 6.59], "Si91": [9.37, 8.56, 8.81], "Si92": [6.72, 6.18, 1.47], "Si93": [3.33, 3.66, 9.94], "Si94": [0.61, 7.98, 8.66], "Si95": [10.43, 6.18, 2.49], "Si96": [9.82, 11.92, 0.34], "Si97": [11.12, 10.73, 5.34], "Si98": [4.22, 3.85, 3.33], "Si99": [2.11, 9.98, 4.02], "Si100": [0.49, 3.26, 6.1], "Si101": [2.05, 1.76, 7.84], "Si102": [0.53, 5.99, 4.7], "Si103": [2.3, 6.34, 10.68], "Si104": [8.12, 3.38, 9.85], "Si105": [1.89, 3.8, 1.45], "Si106": [8.33, 4.56, 3.47], "Si107": [2.34, 7.66, 6.06], "Ni108": [4.7, 0.16, 7.4]}}, "gap_in_hse06_ev": 5.93, "gap_in_r2scan_ev": 4.77, "levels": [{"charges": "+1/0", "above_valence_edge_in_hse06_ev": 2.22, "below_conduction_edge_in_hse06_ev": 3.72, "above_valence_edge_in_r2scan_ev": 1.11, "notes_on_hse06": ["Here the spin changes on the atoms beside the Ni, and hardly on the Ni itself."]}, {"charges": "0/−1", "above_valence_edge_in_hse06_ev": 1.44, "below_conduction_edge_in_hse06_ev": 4.49, "above_valence_edge_in_r2scan_ev": 0.9}, {"charges": "−1/−2", "above_valence_edge_in_hse06_ev": 2.62, "below_conduction_edge_in_hse06_ev": 3.32, "above_valence_edge_in_r2scan_ev": 2.04, "notes_on_hse06": ["Here the spin changes on the atoms beside the Ni, and hardly on the Ni itself."]}, {"charges": "−2/−3", "above_valence_edge_in_hse06_ev": 4.48, "below_conduction_edge_in_hse06_ev": 1.45, "above_valence_edge_in_r2scan_ev": 3.62}, {"charges": "+1/−1", "above_valence_edge_in_hse06_ev": 1.83, "below_conduction_edge_in_hse06_ev": 4.11, "above_valence_edge_in_r2scan_ev": 1.01}], "vertical_levels": [{"from_charge": "+1", "to_charge": "0", "above_valence_edge_in_hse06_ev": 3.11, "below_conduction_edge_in_hse06_ev": 2.83}, {"from_charge": "0", "to_charge": "−1", "above_valence_edge_in_hse06_ev": 3.15, "below_conduction_edge_in_hse06_ev": 2.78}, {"from_charge": "−1", "to_charge": "−2", "above_valence_edge_in_hse06_ev": 4.19, "below_conduction_edge_in_hse06_ev": 1.75}, {"from_charge": "−2", "to_charge": "−1", "above_valence_edge_in_hse06_ev": 1.17, "below_conduction_edge_in_hse06_ev": 4.77}, {"from_charge": "−2", "to_charge": "−3", "above_valence_edge_in_hse06_ev": 6.97, "below_conduction_edge_in_hse06_ev": -1.04, "notes_on_hse06": ["Here it lies within the conduction band."]}, {"from_charge": "−3", "to_charge": "−2", "above_valence_edge_in_hse06_ev": 2.69, "below_conduction_edge_in_hse06_ev": 3.24}], "states_in_hse06": [{"charge": "+1", "unpaired_electrons": 3, "carriers": "on or beside the defect", "lowest_of_the_charges_tried_at_fermi_levels": "below 1.83 eV", "formation_energy_in_r2scan_ev": 7.07, "correction_included_in_hse06_ev": 0.22, "bonds_of_the_added_Ni": "O at 1.76, O at 1.85, O at 1.85, O at 1.86 Å", "new_bonds_between_anions": ["O37–O53 at 1.42 Å"], "atoms_with_most_spin": [{"atom": "Ni108", "spin": 2.12}, {"atom": "O35", "spin": 0.21, "from_the_added_atom_angstrom": 1.8, "bonds": "Si at 1.59, Ni at 1.76 Å"}, {"atom": "O53", "spin": 0.21, "from_the_added_atom_angstrom": 1.9, "bonds": "O at 1.42, Ni at 1.86, Hf at 2.42 Å"}, {"atom": "O32", "spin": 0.19, "from_the_added_atom_angstrom": 1.9, "bonds": "Ni at 1.85, Hf at 2.05, Hf at 2.09 Å"}], "other_minima": [{"uncorrected_energy_over_this_in_hse06_ev": 1.37, "unpaired_electrons": 5, "carriers": "some trapped elsewhere in the film"}, {"uncorrected_energy_over_this_in_hse06_ev": 1.39, "unpaired_electrons": 3, "carriers": "some trapped elsewhere in the film"}, {"uncorrected_energy_over_this_in_hse06_ev": 1.57, "unpaired_electrons": 5}], "unpaired_electrons_tried_in_either_method": [1, 3, 5], "starts": {"HSE06": 6, "r²SCAN": 18}, "largest_force_ev_per_angstrom": 0.026, "relaxed_positions_of_atoms_that_moved_over_0.15_angstrom": {"Hf2": [4.66, 9.82, 5.59], "Hf4": [5.34, 0.66, 3.99], "Hf11": [10.14, 2.34, 8.32], "Hf12": [6.42, 10.9, 0.57], "Hf14": [5.43, 2.39, 0.6], "Hf15": [8.16, 11.73, 8.83], "Hf18": [9.11, 2.15, 4.84], "O19": [7.49, 10.84, 7.11], "O20": [0.43, 1.26, 8.53], "O21": [11.29, 3.67, 7.46], "O23": [1.62, 2.35, 6.39], "O26": [3.51, 11.16, 4.05], "O27": [9.6, 3.44, 10.17], "O32": [4.65, 10.03, 7.67], "O33": [10.18, 5.15, 1.28], "O34": [5.61, 0.7, 1.75], "O35": [2.88, 0.67, 8.09], "O36": [2.27, 9.26, 2.77], "O37": [5.31, 0.71, 10.21], "O39": [7.27, 2.94, 0.2], "O43": [6.12, 8.53, 6.17], "O44": [0.6, 2.89, 1.41], "O47": [6.81, 10.19, 9.75], "O48": [8.15, 11.92, 11.01], "O49": [3.06, 2.99, 0.34], "O51": [3.17, 7.31, 0.5], "O52": [4.87, 3.46, 9.72], "O53": [5.76, 0.78, 8.86], "O54": [10.99, 2.73, 5.01], "O56": [1.7, 5.13, 0.67], "O57": [2.54, 9.4, 5.46], "O58": [8.83, 2.9, 6.7], "O65": [10.28, 0.65, 9.94], "O75": [0.6, 10.66, 4.23], "O83": [2.28, 3.15, 8.78], "O87": [7.35, 0.88, 4.52], "O88": [5.07, 3.65, 2.01], "O89": [4.91, 0.08, 5.88], "O90": [3.84, 7.48, 6.47], "Si99": [2.16, 10.25, 4.03], "Si100": [0.33, 3.33, 6.1], "Si101": [1.82, 1.84, 7.9], "Si104": [7.98, 3.31, 9.86], "Si107": [2.37, 7.86, 6.04], "Ni108": [4.49, 0.09, 7.68]}}, {"charge": "0", "unpaired_electrons": 4, "carriers": "on or beside the defect", "formation_energy_in_r2scan_ev": 8.18, "bonds_of_the_added_Ni": "O at 1.75, O at 1.78, O at 1.84, O at 1.87 Å", "atoms_with_most_spin": [{"atom": "Ni108", "spin": 2.14}, {"atom": "O53", "spin": 0.97, "from_the_added_atom_angstrom": 1.8, "bonds": "Ni at 1.78, Hf at 2.19 Å"}, {"atom": "O35", "spin": 0.22, "from_the_added_atom_angstrom": 1.8, "bonds": "Si at 1.59, Ni at 1.75 Å"}, {"atom": "O37", "spin": 0.21, "from_the_added_atom_angstrom": 3.0, "bonds": "Hf at 1.99, Hf at 2.04 Å"}], "other_minima": [{"uncorrected_energy_over_this_in_hse06_ev": 0.15, "unpaired_electrons": 2}], "unpaired_electrons_tried_in_either_method": [0, 2, 4], "starts": {"HSE06": 2, "r²SCAN": 17}, "largest_force_ev_per_angstrom": 0.029, "relaxed_positions_of_atoms_that_moved_over_0.15_angstrom": {"Hf4": [5.49, 0.76, 3.98], "Hf14": [5.54, 2.32, 0.59], "Hf15": [8.08, 11.76, 8.74], "O20": [0.47, 1.24, 8.48], "O21": [11.34, 3.67, 7.46], "O32": [4.63, 10.05, 7.6], "O34": [5.84, 0.75, 1.92], "O35": [2.92, 0.67, 8.08], "O36": [2.22, 9.17, 2.75], "O37": [5.2, 0.76, 10.47], "O39": [7.36, 2.97, 0.23], "O43": [6.01, 8.47, 6.14], "O53": [5.99, 0.87, 8.27], "O75": [0.6, 10.58, 4.24], "O83": [2.34, 3.15, 8.76], "O87": [7.43, 0.91, 4.56], "O89": [4.9, 0.1, 5.8], "O90": [3.75, 7.22, 6.52], "Si99": [2.15, 10.15, 4.02], "Si101": [1.87, 1.84, 7.88], "Ni108": [4.52, 0.1, 7.64]}}, {"charge": "−1", "unpaired_electrons": 3, "carriers": "on or beside the defect", "lowest_of_the_charges_tried_at_fermi_levels": "above 1.83 eV and below 2.62 eV", "formation_energy_in_r2scan_ev": 9.08, "correction_included_in_hse06_ev": 0.01, "bonds_of_the_added_Ni": "O at 1.86, O at 1.98, O at 2.03, O at 2.11, O at 2.14 Å", "atoms_with_most_spin": [{"atom": "Ni108", "spin": 1.79}, {"atom": "O53", "spin": 0.92, "from_the_added_atom_angstrom": 1.9, "bonds": "Ni at 1.86, Hf at 2.12 Å"}], "other_minima": [{"uncorrected_energy_over_this_in_hse06_ev": 0.05, "unpaired_electrons": 3}, {"uncorrected_energy_over_this_in_hse06_ev": 0.16, "unpaired_electrons": 1}], "unpaired_electrons_tried_in_either_method": [1, 3], "starts": {"HSE06": 3, "r²SCAN": 25}, "largest_force_ev_per_angstrom": 0.028, "relaxed_positions_of_atoms_that_moved_over_0.15_angstrom": {"Hf1": [11.28, 11.18, 8.29], "Hf2": [3.27, 11.25, 6.3], "Hf3": [6.87, 8.69, 3.62], "Hf5": [9.14, 8.72, 1.14], "Hf6": [10.38, 3.1, 1.23], "Hf7": [3.96, 8.16, 1.86], "Hf8": [5.25, 6.59, 5.33], "Hf9": [5.75, 5.65, 9.13], "Hf10": [6.1, 9.08, 7.71], "Hf12": [6.36, 10.93, 0.63], "Hf13": [8.41, 10.92, 5.36], "Hf14": [5.47, 2.3, 0.57], "Hf16": [9.58, 7.82, 6.09], "Hf18": [9.34, 2.31, 4.74], "O20": [0.47, 1.17, 8.44], "O21": [11.44, 3.69, 7.6], "O22": [0.94, 6.82, 9.7], "O23": [1.8, 2.46, 6.47], "O24": [0.93, 4.84, 5.67], "O25": [10.61, 7.86, 8.18], "O26": [2.61, 11.42, 4.34], "O27": [9.68, 3.41, 10.14], "O29": [9.96, 1.14, 1.17], "O30": [9.45, 5.79, 3.61], "O31": [0.73, 11.27, 6.54], "O32": [4.38, 10.16, 7.62], "O33": [10.32, 5.11, 1.21], "O34": [5.9, 0.74, 1.92], "O35": [2.98, 0.64, 7.89], "O36": [2.46, 9.13, 2.8], "O37": [5.01, 0.71, 10.54], "O38": [0.65, 9.48, 9.04], "O39": [7.3, 2.9, 0.17], "O43": [6.23, 8.38, 5.87], "O44": [0.67, 2.87, 1.44], "O45": [7.83, 4.02, 4.73], "O47": [6.48, 10.41, 9.53], "O49": [3.1, 3.07, 0.36], "O50": [10.2, 11.98, 4.77], "O51": [2.86, 7.56, 0.29], "O52": [4.93, 3.64, 9.74], "O53": [6.07, 0.86, 7.91], "O54": [11.22, 2.75, 5.13], "O59": [11.19, 7.23, 5.24], "O60": [4.97, 8.0, 3.69], "O62": [5.99, 5.42, 6.99], "O63": [3.25, 5.46, 9.78], "O65": [10.38, 0.51, 9.78], "O66": [5.61, 7.53, 8.82], "O67": [5.04, 9.6, 1.2], "O68": [9.59, 0.53, 7.38], "O69": [6.78, 5.78, -0.21], "O70": [5.04, 6.47, 1.54], "O71": [7.27, 4.99, 2.25], "O72": [2.03, 6.96, 4.77], "O73": [10.28, 10.29, 0.77], "O75": [0.38, 10.01, 4.2], "O76": [7.67, 9.91, 1.9], "O77": [9.51, 3.02, 2.96], "O78": [0.31, 5.66, 3.22], "O79": [9.05, 6.0, 6.56], "O80": [6.77, 10.64, 4.19], "O81": [7.15, 6.52, 4.42], "O82": [7.46, 7.49, 1.86], "O83": [2.38, 3.04, 8.91], "O85": [10.34, 9.96, 6.27], "O86": [8.64, 8.93, 4.65], "O87": [7.63, 1.09, 4.8], "O88": [5.1, 3.57, 1.98], "O89": [4.76, 0.11, 5.5], "O90": [3.84, 7.2, 6.61], "Si92": [6.59, 6.17, 1.34], "Si93": [3.34, 3.81, 9.9], "Si95": [10.55, 6.09, 2.44], "Si96": [9.84, 11.75, 0.28], "Si97": [11.33, 10.93, 5.35], "Si100": [0.47, 3.4, 6.22], "Si101": [1.89, 1.83, 7.95], "Si102": [0.65, 6.1, 4.73], "Si103": [2.15, 6.38, 10.68], "Si106": [7.93, 5.28, 3.68], "Si107": [2.46, 7.77, 6.1], "Ni108": [4.74, -0.13, 8.77]}}, {"charge": "−2", "unpaired_electrons": 2, "carriers": "on or beside the defect", "lowest_of_the_charges_tried_at_fermi_levels": "above 2.62 eV and below 4.48 eV", "formation_energy_in_r2scan_ev": 11.12, "correction_included_in_hse06_ev": 0.34, "bonds_of_the_added_Ni": "O at 1.91, O at 2.02, O at 2.07, O at 2.08, O at 2.17 Å", "atoms_with_most_spin": [{"atom": "Ni108", "spin": 1.72}], "other_minima": [{"uncorrected_energy_over_this_in_hse06_ev": 0.74, "unpaired_electrons": 2}], "unpaired_electrons_tried_in_either_method": [0, 2], "starts": {"HSE06": 2, "r²SCAN": 30}, "largest_force_ev_per_angstrom": 0.039, "relaxed_positions_of_atoms_that_moved_over_0.15_angstrom": {"Hf1": [11.24, 11.19, 8.32], "Hf2": [3.27, 11.24, 6.29], "Hf3": [6.85, 8.68, 3.6], "Hf4": [5.83, 0.81, 4.02], "Hf5": [9.13, 8.73, 1.14], "Hf6": [10.36, 3.12, 1.24], "Hf7": [3.94, 8.15, 1.87], "Hf8": [5.25, 6.58, 5.34], "Hf9": [5.77, 5.64, 9.13], "Hf10": [6.1, 9.09, 7.72], "Hf12": [6.35, 10.93, 0.59], "Hf13": [8.41, 10.9, 5.35], "Hf14": [5.53, 2.28, 0.56], "Hf15": [7.79, 11.88, 8.67], "Hf16": [9.54, 7.82, 6.1], "Hf18": [9.37, 2.29, 4.75], "O20": [0.5, 1.18, 8.43], "O21": [11.47, 3.71, 7.58], "O22": [0.93, 6.82, 9.69], "O23": [1.82, 2.46, 6.45], "O24": [0.96, 4.82, 5.64], "O25": [10.6, 7.85, 8.17], "O26": [2.57, 11.42, 4.33], "O29": [9.89, 1.18, 1.15], "O30": [9.42, 5.8, 3.62], "O31": [0.72, 11.23, 6.56], "O32": [4.37, 10.12, 7.59], "O33": [10.28, 5.14, 1.21], "O34": [5.98, 0.76, 1.93], "O35": [2.97, 0.62, 7.87], "O36": [2.44, 9.13, 2.79], "O37": [4.92, 0.69, 10.63], "O38": [0.66, 9.48, 9.04], "O39": [7.35, 2.93, 0.16], "O43": [6.21, 8.35, 5.88], "O44": [0.64, 2.89, 1.46], "O45": [7.8, 4.01, 4.72], "O47": [6.43, 10.37, 9.56], "O49": [3.04, 3.08, 0.35], "O50": [10.21, 11.97, 4.76], "O51": [2.85, 7.56, 0.29], "O52": [4.93, 3.67, 9.78], "O53": [6.06, 0.94, 8.11], "O54": [11.25, 2.73, 5.11], "O59": [11.17, 7.2, 5.27], "O60": [4.95, 7.99, 3.7], "O62": [5.97, 5.39, 6.99], "O63": [3.22, 5.46, 9.78], "O65": [10.45, 0.54, 9.82], "O66": [5.6, 7.51, 8.8], "O67": [5.03, 9.59, 1.23], "O69": [6.79, 5.8, -0.21], "O70": [5.03, 6.47, 1.54], "O71": [7.25, 4.98, 2.25], "O72": [2.0, 6.97, 4.75], "O73": [10.22, 10.33, 0.77], "O75": [0.36, 9.98, 4.21], "O76": [7.65, 9.91, 1.89], "O77": [9.5, 3.04, 2.98], "O78": [0.29, 5.67, 3.22], "O79": [9.0, 5.99, 6.54], "O80": [6.77, 10.63, 4.18], "O81": [7.12, 6.51, 4.4], "O82": [7.45, 7.49, 1.86], "O85": [10.3, 9.94, 6.24], "O86": [8.62, 8.9, 4.63], "O87": [7.65, 1.08, 4.81], "O88": [5.08, 3.57, 1.93], "O89": [4.74, 0.1, 5.44], "O90": [3.81, 7.16, 6.59], "Si92": [6.59, 6.17, 1.34], "Si93": [3.33, 3.82, 9.91], "Si96": [9.79, 11.79, 0.24], "Si97": [11.32, 10.91, 5.36], "Si100": [0.5, 3.39, 6.2], "Si101": [1.91, 1.82, 7.93], "Si102": [0.63, 6.1, 4.73], "Si103": [2.13, 6.39, 10.68], "Si106": [7.91, 5.27, 3.68], "Ni108": [4.67, -0.15, 8.81]}}, {"charge": "−3", "unpaired_electrons": 1, "carriers": "on or beside the defect", "lowest_of_the_charges_tried_at_fermi_levels": "above 4.48 eV", "formation_energy_in_r2scan_ev": 14.75, "correction_included_in_hse06_ev": 0.8, "bonds_of_the_added_Ni": "O at 1.95, O at 1.99, O at 2.00 Å", "atoms_with_most_spin": [{"atom": "Ni108", "spin": 0.96}], "other_minima": [{"uncorrected_energy_over_this_in_hse06_ev": 0.48, "unpaired_electrons": 1}], "unpaired_electrons_tried_in_either_method": [1, 3], "starts": {"HSE06": 2, "r²SCAN": 36}, "largest_force_ev_per_angstrom": 0.025, "relaxed_positions_of_atoms_that_moved_over_0.15_angstrom": {"Hf2": [4.18, 11.46, 6.4], "Hf3": [6.81, 8.88, 3.05], "Hf4": [6.05, 0.84, 3.87], "Hf6": [10.13, 3.32, 1.17], "Hf7": [4.05, 8.11, 1.94], "Hf8": [5.22, 6.37, 5.27], "Hf14": [5.41, 1.99, 0.39], "Hf15": [8.14, 11.59, 8.85], "Hf16": [8.51, 7.15, 5.82], "Hf17": [7.48, 4.23, 6.61], "Hf18": [9.5, 2.35, 4.73], "O19": [7.57, 10.58, 7.13], "O20": [0.53, 1.32, 8.22], "O21": [11.21, 3.88, 7.66], "O22": [1.06, 6.86, 9.83], "O23": [1.45, 2.91, 6.22], "O24": [0.74, 5.49, 6.11], "O25": [11.06, 8.0, 8.17], "O26": [3.67, 11.49, 4.38], "O27": [9.54, 3.51, 10.15], "O28": [9.42, 7.94, 10.28], "O29": [9.96, 1.31, 1.38], "O31": [0.48, 10.82, 6.77], "O32": [4.83, 10.2, 7.83], "O33": [10.33, 5.31, 1.43], "O34": [6.27, 0.73, 1.8], "O35": [2.93, 0.96, 7.25], "O36": [2.83, 9.25, 3.04], "O37": [4.4, 0.34, 11.11], "O38": [0.84, 9.62, 9.51], "O39": [7.26, 2.77, 0.15], "O40": [2.0, 8.14, 7.76], "O41": [2.61, 3.59, 2.81], "O42": [7.25, 4.14, 8.75], "O43": [6.44, 7.81, 6.27], "O45": [7.6, 3.46, 4.66], "O46": [8.47, 8.13, 7.74], "O47": [7.11, 9.83, 9.74], "O48": [8.49, 11.72, 10.92], "O49": [2.62, 3.01, 0.16], "O50": [11.1, 12.83, 5.01], "O51": [2.93, 7.61, 0.38], "O52": [4.75, 3.44, 9.76], "O53": [6.25, 0.52, 9.6], "O54": [10.85, 3.79, 5.01], "O55": [9.78, 10.12, 8.92], "O56": [1.76, 5.3, 0.94], "O57": [2.97, 9.62, 5.73], "O58": [8.96, 2.74, 6.66], "O59": [10.45, 7.39, 5.54], "O60": [5.22, 7.78, 3.68], "O61": [8.24, 1.86, 8.91], "O62": [5.65, 5.13, 7.06], "O64": [4.75, 2.33, 3.96], "O65": [10.71, 0.72, 10.02], "O67": [5.37, 9.45, 1.46], "O68": [9.75, 0.44, 7.59], "O69": [6.85, 5.57, -0.26], "O70": [5.09, 6.47, 1.4], "O71": [7.11, 4.96, 2.3], "O72": [1.26, 7.85, 5.2], "O73": [10.57, 10.42, 0.91], "O74": [4.54, 4.94, 4.02], "O75": [1.06, 10.8, 4.24], "O77": [9.13, 3.45, 2.93], "O78": [0.11, 6.08, 3.62], "O79": [8.77, 5.54, 6.92], "O80": [6.5, 10.61, 4.09], "O81": [7.19, 5.74, 4.87], "O82": [7.55, 7.45, 1.63], "O83": [2.39, 3.19, 8.59], "O84": [10.29, 7.83, 2.24], "O85": [10.18, 10.45, 5.06], "O86": [8.2, 8.75, 4.48], "O87": [8.04, 0.78, 4.43], "O88": [4.87, 3.39, 1.67], "O89": [5.63, 0.6, 5.85], "O90": [3.6, 7.06, 6.09], "Si91": [9.65, 8.49, 8.79], "Si92": [6.65, 6.12, 1.24], "Si93": [3.17, 3.75, 9.84], "Si94": [0.84, 8.15, 8.87], "Si95": [10.42, 6.29, 2.68], "Si96": [10.07, 11.89, 0.44], "Si97": [11.54, 11.3, 5.24], "Si98": [4.23, 3.62, 3.15], "Si99": [2.59, 10.3, 4.21], "Si100": [0.19, 3.97, 6.26], "Si101": [1.82, 2.07, 7.55], "Si102": [0.17, 6.66, 5.14], "Si103": [2.24, 6.4, 10.81], "Si104": [7.96, 3.15, 9.83], "Si106": [8.03, 4.7, 3.59], "Si107": [2.45, 8.13, 6.23], "Ni108": [4.52, -0.42, 9.32]}}]}